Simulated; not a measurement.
{"formula": "CaMoO4", "space_group": "I4_1/a", "property": "the optical frequencies, with the atoms that move in each", "method": {"name": "lattice dynamics at Γ, starting from the crystal as relaxed in HSEsol", "program": "our DFT code", "run_in": "HSEsol", "as_run": ["Our DFT code calculated the vibrations at Γ by perturbation theory in HSEsol, for the relaxed crystal. The force constants come from a coarser k-mesh than usual, and are corrected by the change that r²SCAN shows between the two."], "in_general": "The harmonic frequencies at the zone centre of the primitive cell are calculated in the ground state's own method and magnetic order, for a metal or an insulator. They leave out the longitudinal shift, anharmonicity and the rest of the zone, so they can't show that a crystal is stable. Against 15 or more crystals' measurements, r²SCAN's and HSE06's highest frequency was typically 2 or 3% off, more if soft. Our DFT code gives the force constants, or VASP the forces on displaced atoms, from which our own scripts take them. The scripts impose the crystal's symmetry and the acoustic sum rule, and find the modes."}, "notes": ["Our DFT code calculated the vibrations at Γ by perturbation theory in HSEsol, for the relaxed crystal. The force constants come from a coarser k-mesh than usual, and are corrected by the change that r²SCAN shows between the two."], "structure": {"origin_choice": 2, "cell": {"a": 5.183, "c": 11.26}, "sites": [["Ca", "4a", 0, 0.25, 0.125], ["Mo", "4b", 0, 0.25, 0.625], ["O", "16f", 0.1507, 0.0087, 0.7099]], "relaxed_in": "HSEsol", "starting_structure": "a measured one from the Crystallography Open Database"}, "values": {"lowest_optical_vibration_at_Γ_in_cm⁻¹": 110, "highest_vibration_at_Γ_without_the_longitudinal_shift_in_cm⁻¹": 937}, "notes_on_the_results": {"notes": ["Optical vibrations at Γ in cm⁻¹, each with the element that has the largest share of its kinetic energy: 110 (72% Mo), 149 (×2, 62% Mo), 151 (×2, 96% O), 193 (×2, 88% Ca), 194 (67% Ca), 205 (×2, 77% Ca), 215 (100% O), 218 (93% Ca), 251 (81% O), 269 (100% O), 277 (×2, 90% O), 320 (×2, 86% O), 330 (100% O), 335 (96% O), 407 (96% O), 414 (×2, 93% O), 438 (100% O), 439 (96% O), 801 (83% O), 823 (×2, 79% O), 824 (×2, 77% O), 879 (78% O), 933 (100% O), 937 (100% O). In a polar crystal these are the transverse frequencies.", "Each element's frequency in cm⁻¹, if one of its atoms moved in every primitive cell, all in step, with the other atoms held, as a root mean square over sites and directions: Ca 199, Mo 408 and O 526. The root mean square of all the frequencies at Γ, with the three acoustic ones as zero, is 468 cm⁻¹."]}, "run_times": {"this_calculation": ["Our DFT code, HSEsol DFPT Γ-point phonons with their ground state (12 atoms, 32 k-points): 5.0 min on 16 vCPUs (Intel Xeon).", "Our DFT code, r²SCAN DFPT Γ-point phonons with their ground state, 2 runs (12 atoms): 86 s (32 k-points) and 2.7 min (75 k-points) on 16 vCPUs (Intel Xeon).", "Together these used 2.4 vCPU-hours."]}}